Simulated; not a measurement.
{"material": "Ge/Si₀.₇₅Ge₀.₂₅ on Si₀.₇₅Ge₀.₂₅(110)", "family": "junctions of silicon, germanium and tin", "design": {"substrate": "Si0.75Ge0.25", "face": "110", "first": "Ge", "second": "Si0.75Ge0.25"}, "junction": "Ge/Si₀.₇₅Ge₀.₂₅ on Si₀.₇₅Ge₀.₂₅(110)", "substrate": "Si0.75Ge0.25", "face": "110", "method": "VASP. Each layer is strained to the substrate's lattice and relaxed in r²SCAN+rVV10. Its band edges are HSE06's, plus the shift that spin–orbit coupling gives the valence edge in r²SCAN. A superlattice of the two, relaxed in r²SCAN, lines them up. An alloy's conduction edge is the centre of its lowest unfolded valley. Its valence edge comes from the centre of its cell's three top levels, split again by the standard three-band formula, with its parents' calculated splitting under this strain and the cell's own strength of spin–orbit coupling.", "check_against_measurements": {"summary": "Against 19 measured junctions on (001), the barrier for holes missed by 0.10 eV on average, which passed narrowly. Most were measured by only one laboratory each, 17 have pure silicon as one side, and only three differ in tin, by up to 10%. The four barriers for electrons all join silicon to alloys with at most 35% germanium, so those in germanium-rich or tin alloys are unchecked, as are junctions of germanium with its tin alloys, the (110) face and the gaps.", "properties": {"barrier for holes": {"bar": "met", "least_change_taken_as_resolved": "0.2 eV"}, "barrier for electrons": {"bar": "missed, with only four measured junctions against the six needed, though those were 0.05 eV off on average", "least_change_taken_as_resolved": "0.2 eV"}}}, "limits": "The atoms are at rest and the interfaces abrupt. Each layer is taken as coherent and uniform, whether or not it could be grown so. This method's gaps are mostly too small, by up to about 0.3 eV in cubic III–V compounds, 0.5 in cubic II–VI ones and 0.9 in ZnO, so it can close a narrow gap that is really open. Against the centre of the top levels in cells of 256 atoms, in r²SCAN without spin–orbit coupling, an alloy's valence edge was mostly within 0.04 eV, but up to 0.12 too low in alloys of very unlike anions, whose highest, partly localised level lay up to 0.18 above it. The small cell also mixes the valleys, so the conduction edge can lie 0.3 eV above the cell's lowest level, and is then uncertain by about 0.1.", "definition": "A barrier is the step in energy that a carrier meets in passing from the first layer into the second, as the mean of the superlattice's two interfaces. For electrons it is the second layer's conduction edge less the first's, and for holes the first layer's valence edge less the second's.", "barriers_eV": {"HSE06": {"electrons": -0.204, "holes": 0.772}, "HSE06 with spin–orbit coupling": {"electrons": -0.204, "holes": 0.807}}, "alignment_as_calculated": "of type II, with electrons in the second layer and holes in the first, whose edges lie 0.23 eV apart", "first_layer": {"material": "Ge", "cell": "four atoms", "unstrained_a_by_Vegards_law_A": 5.65, "mean_strain_in_plane_percent": -2.9, "strain_along_growth_axis_percent": 1.56, "mean_tensile_stress_in_plane_GPa": -5.6, "mean_bond_lengths_A": {"Ge–Ge": 2.413}, "band_gap_eV": {"HSE06": 0.506, "HSE06 with spin–orbit coupling": 0.432}, "HSE06_valleys_above_conduction_edge_eV": {"L": [0.58, 0.58, 0.0, 0.0], "X": [0.59, 0.59, 0.01], "Δ": [0.39, 0.39, 0.02], "Γ": [0.55]}, "r2SCAN_splitting_of_top_two_valence_bands_eV": 0.158, "structure_before_relaxing": {"cell_A": [[3.879, 0.0, 0.0], [0.0, 5.486, 0.0], [0.0, 0.0, 4.066]], "symbols": ["Ge", "Ge", "Ge", "Ge"], "positions_A": [[0.0, 0.0, 1.017], [0.0, 1.372, 3.05], [1.94, 2.743, 3.05], [1.94, 4.114, 1.017]]}, "structure_after_relaxing": {"cell_A": [[3.879, 0.0, 0.0], [0.0, 5.486, 0.0], [0.0, 0.0, 4.057]], "symbols": ["Ge", "Ge", "Ge", "Ge"], "positions_A": [[0.0, 0.018, 1.014], [-0.0, 1.353, 3.043], [1.94, 2.761, 3.043], [1.94, 4.096, 1.014]]}}, "second_layer": {"material": "Si0.75Ge0.25", "cell": "one special quasirandom structure of 32 atoms", "unstrained_a_by_Vegards_law_A": 5.486, "mean_strain_in_plane_percent": 0.0, "strain_along_growth_axis_percent": -0.17, "mean_tensile_stress_in_plane_GPa": 0.2, "mean_bond_lengths_A": {"Ge–Ge": 2.43, "Si–Ge": 2.39, "Si–Si": 2.358}, "band_gap_eV": {"HSE06": 1.074, "HSE06 with spin–orbit coupling": 1.035}, "HSE06_valleys_above_conduction_edge_eV": {"Δ": [0.01, 0.01, 0.0], "X": [0.1, 0.13, 0.08], "L": [0.75, 0.77, 0.78, 0.79], "Γ": [2.07]}, "splitting_of_top_two_valence_bands_from_its_parents_under_this_strain_eV": 0.0, "small_cells_own_highest_level_above_the_valence_edge_eV": 0.007, "structure_before_relaxing": {"cell_A": [[7.758, 0.0, 0.0], [0.0, 10.972, 0.0], [0.0, 0.0, 7.758]], "symbols": ["Si", "Si", "Si", "Ge", "Si", "Si", "Si", "Si", "Ge", "Si", "Si", "Si", "Ge", "Si", "Si", "Si", "Si", "Si", "Si", "Si", "Si", "Ge", "Ge", "Si", "Ge", "Si", "Ge", "Si", "Si", "Ge", "Si", "Si"], "positions_A": [[0.0, 0.0, 0.97], [0.0, 1.372, 2.909], [1.94, 2.743, 2.909], [1.94, 4.114, 0.97], [0.0, 0.0, 4.849], [0.0, 1.372, 6.789], [1.94, 2.743, 6.789], [1.94, 4.114, 4.849], [0.0, 5.486, 0.97], [0.0, 6.858, 2.909], [1.94, 8.229, 2.909], [1.94, 9.6, 0.97], [0.0, 5.486, 4.849], [0.0, 6.858, 6.789], [1.94, 8.229, 6.789], [1.94, 9.6, 4.849], [3.879, 0.0, 0.97], [3.879, 1.372, 2.909], [5.819, 2.743, 2.909], [5.819, 4.114, 0.97], [3.879, 0.0, 4.849], [3.879, 1.372, 6.789], [5.819, 2.743, 6.789], [5.819, 4.114, 4.849], [3.879, 5.486, 0.97], [3.879, 6.858, 2.909], [5.819, 8.229, 2.909], [5.819, 9.6, 0.97], [3.879, 5.486, 4.849], [3.879, 6.858, 6.789], [5.819, 8.229, 6.789], [5.819, 9.6, 4.849]]}, "structure_after_relaxing": {"cell_A": [[7.758, 0.0, 0.0], [0.0, 10.972, 0.0], [0.0, 0.0, 7.745]], "symbols": ["Si", "Si", "Si", "Ge", "Si", "Si", "Si", "Si", "Ge", "Si", "Si", "Si", "Ge", "Si", "Si", "Si", "Si", "Si", "Si", "Si", "Si", "Ge", "Ge", "Si", "Ge", "Si", "Ge", "Si", "Si", "Ge", "Si", "Si"], "positions_A": [[0.008, 0.005, 0.972], [-0.003, 1.362, 2.912], [1.939, 2.7, 2.932], [1.931, 4.067, 0.971], [0.004, -0.0, 4.837], [0.023, 1.349, 6.769], [1.919, 2.726, 6.748], [1.955, 4.09, 4.836], [-0.018, 5.514, 0.972], [0.024, 6.888, 2.909], [1.939, 8.237, 2.909], [1.937, 9.601, 0.978], [0.006, 5.492, 4.837], [-0.003, 6.904, 6.773], [1.92, 8.263, 6.774], [1.933, 9.606, 4.831], [3.873, -0.021, 0.992], [3.883, 1.355, 2.908], [5.82, 2.723, 2.909], [5.826, 4.097, 0.999], [3.877, -0.026, 4.817], [3.854, 1.341, 6.773], [5.84, 2.75, 6.773], [5.802, 4.117, 4.809], [3.896, 5.484, 0.994], [3.855, 6.866, 2.932], [5.819, 8.243, 2.913], [5.823, 9.627, 0.952], [3.872, 5.464, 4.817], [3.882, 6.883, 6.748], [5.839, 8.27, 6.771], [5.826, 9.631, 4.858]]}}, "superlattice_before_relaxing": {"cell_A": [[7.758, 0.0, 0.0], [0.0, 10.972, 0.0], [0.0, 0.0, 31.72]], "symbols": ["Ge", "Ge", "Ge", "Ge", "Ge", "Ge", "Ge", "Ge", "Ge", "Ge", "Ge", "Ge", "Ge", "Ge", "Ge", "Ge", "Ge", "Ge", "Ge", "Ge", "Ge", "Ge", "Ge", "Ge", "Ge", "Ge", "Ge", "Ge", "Ge", "Ge", "Ge", "Ge", "Ge", "Ge", "Ge", "Ge", "Ge", "Ge", "Ge", "Ge", "Ge", "Ge", "Ge", "Ge", "Ge", "Ge", "Ge", "Ge", "Ge", "Ge", "Ge", "Ge", "Ge", "Ge", "Ge", "Ge", "Ge", "Ge", "Ge", "Ge", "Ge", "Ge", "Ge", "Ge", "Si", "Si", "Si", "Ge", "Si", "Si", "Si", "Si", "Ge", "Si", "Si", "Si", "Ge", "Si", "Si", "Si", "Si", "Si", "Si", "Si", "Si", "Ge", "Ge", "Si", "Ge", "Si", "Ge", "Si", "Si", "Ge", "Si", "Si", "Si", "Si", "Si", "Ge", "Si", "Si", "Si", "Si", "Ge", "Si", "Si", "Si", "Ge", "Si", "Si", "Si", "Si", "Si", "Si", "Si", "Si", "Ge", "Ge", "Si", "Ge", "Si", "Ge", "Si", "Si", "Ge", "Si", "Si"], "positions_A": [[0.0, 0.018, 1.014], [0.0, 1.353, 3.043], [1.94, 2.761, 3.043], [1.94, 4.096, 1.014], [0.0, 0.018, 5.072], [0.0, 1.353, 7.1], [1.94, 2.761, 7.1], [1.94, 4.096, 5.072], [0.0, 0.018, 9.129], [0.0, 1.353, 11.158], [1.94, 2.761, 11.158], [1.94, 4.096, 9.129], [0.0, 0.018, 13.186], [0.0, 1.353, 15.215], [1.94, 2.761, 15.215], [1.94, 4.096, 13.186], [0.0, 5.504, 1.014], [0.0, 6.839, 3.043], [1.94, 8.247, 3.043], [1.94, 9.582, 1.014], [0.0, 5.504, 5.072], [0.0, 6.839, 7.1], [1.94, 8.247, 7.1], [1.94, 9.582, 5.072], [0.0, 5.504, 9.129], [0.0, 6.839, 11.158], [1.94, 8.247, 11.158], [1.94, 9.582, 9.129], [0.0, 5.504, 13.186], [0.0, 6.839, 15.215], [1.94, 8.247, 15.215], [1.94, 9.582, 13.186], [3.879, 0.018, 1.014], [3.879, 1.353, 3.043], [5.819, 2.761, 3.043], [5.819, 4.096, 1.014], [3.879, 0.018, 5.072], [3.879, 1.353, 7.1], [5.819, 2.761, 7.1], [5.819, 4.096, 5.072], [3.879, 0.018, 9.129], [3.879, 1.353, 11.158], [5.819, 2.761, 11.158], [5.819, 4.096, 9.129], [3.879, 0.018, 13.186], [3.879, 1.353, 15.215], [5.819, 2.761, 15.215], [5.819, 4.096, 13.186], [3.879, 5.504, 1.014], [3.879, 6.839, 3.043], [5.819, 8.247, 3.043], [5.819, 9.582, 1.014], [3.879, 5.504, 5.072], [3.879, 6.839, 7.1], [5.819, 8.247, 7.1], [5.819, 9.582, 5.072], [3.879, 5.504, 9.129], [3.879, 6.839, 11.158], [5.819, 8.247, 11.158], [5.819, 9.582, 9.129], [3.879, 5.504, 13.186], [3.879, 6.839, 15.215], [5.819, 8.247, 15.215], [5.819, 9.582, 13.186], [0.008, 0.005, 17.201], [7.756, 1.362, 19.141], [1.939, 2.7, 19.161], [1.931, 4.067, 17.2], [0.004, 10.972, 21.066], [0.023, 1.349, 22.998], [1.919, 2.726, 22.977], [1.955, 4.09, 21.065], [7.74, 5.514, 17.201], [0.024, 6.888, 19.138], [1.939, 8.237, 19.138], [1.937, 9.601, 17.208], [0.006, 5.492, 21.066], [7.755, 6.904, 23.002], [1.92, 8.263, 23.003], [1.933, 9.606, 21.061], [3.873, 10.951, 17.221], [3.883, 1.355, 19.137], [5.82, 2.723, 19.138], [5.826, 4.097, 17.228], [3.877, 10.946, 21.046], [3.854, 1.341, 23.003], [5.84, 2.75, 23.002], [5.802, 4.117, 21.038], [3.896, 5.484, 17.223], [3.855, 6.866, 19.162], [5.819, 8.243, 19.142], [5.823, 9.627, 17.182], [3.872, 5.464, 21.046], [3.882, 6.883, 22.977], [5.839, 8.27, 23.0], [5.826, 9.631, 21.088], [0.008, 0.005, 24.946], [7.756, 1.362, 26.886], [1.939, 2.7, 26.907], [1.931, 4.067, 24.946], [0.004, 10.972, 28.811], [0.023, 1.349, 30.744], [1.919, 2.726, 30.723], [1.955, 4.09, 28.81], [7.74, 5.514, 24.947], [0.024, 6.888, 26.884], [1.939, 8.237, 26.883], [1.937, 9.601, 24.953], [0.006, 5.492, 28.811], [7.755, 6.904, 30.747], [1.92, 8.263, 30.749], [1.933, 9.606, 28.806], [3.873, 10.951, 24.966], [3.883, 1.355, 26.883], [5.82, 2.723, 26.883], [5.826, 4.097, 24.974], [3.877, 10.946, 28.792], [3.854, 1.341, 30.748], [5.84, 2.75, 30.747], [5.802, 4.117, 28.783], [3.896, 5.484, 24.968], [3.855, 6.866, 26.907], [5.819, 8.243, 26.887], [5.823, 9.627, 24.927], [3.872, 5.464, 28.791], [3.882, 6.883, 30.723], [5.839, 8.27, 30.745], [5.826, 9.631, 28.833]]}, "superlattice_after_relaxing": {"cell_A": [[7.758, 0.0, 0.0], [0.0, 10.972, 0.0], [0.0, 0.0, 31.72]], "symbols": ["Ge", "Ge", "Ge", "Ge", "Ge", "Ge", "Ge", "Ge", "Ge", "Ge", "Ge", "Ge", "Ge", "Ge", "Ge", "Ge", "Ge", "Ge", "Ge", "Ge", "Ge", "Ge", "Ge", "Ge", "Ge", "Ge", "Ge", "Ge", "Ge", "Ge", "Ge", "Ge", "Ge", "Ge", "Ge", "Ge", "Ge", "Ge", "Ge", "Ge", "Ge", "Ge", "Ge", "Ge", "Ge", "Ge", "Ge", "Ge", "Ge", "Ge", "Ge", "Ge", "Ge", "Ge", "Ge", "Ge", "Ge", "Ge", "Ge", "Ge", "Ge", "Ge", "Ge", "Ge", "Si", "Si", "Si", "Ge", "Si", "Si", "Si", "Si", "Ge", "Si", "Si", "Si", "Ge", "Si", "Si", "Si", "Si", "Si", "Si", "Si", "Si", "Ge", "Ge", "Si", "Ge", "Si", "Ge", "Si", "Si", "Ge", "Si", "Si", "Si", "Si", "Si", "Ge", "Si", "Si", "Si", "Si", "Ge", "Si", "Si", "Si", "Ge", "Si", "Si", "Si", "Si", "Si", "Si", "Si", "Si", "Ge", "Ge", "Si", "Ge", "Si", "Ge", "Si", "Si", "Ge", "Si", "Si"], "positions_A": [[0.004, 0.037, 0.976], [0.001, 1.348, 3.027], [1.936, 2.767, 3.025], [1.93, 4.089, 0.981], [-0.0, 0.02, 5.064], [-0.0, 1.352, 7.099], [1.94, 2.761, 7.096], [1.94, 4.094, 5.063], [0.0, 0.021, 9.134], [0.001, 1.357, 11.167], [1.94, 2.768, 11.16], [1.939, 4.096, 9.126], [-0.003, 0.019, 13.196], [-0.004, 1.323, 15.25], [1.939, 2.737, 15.211], [1.939, 4.095, 13.196], [0.005, 5.54, 0.991], [0.001, 6.837, 3.043], [1.936, 8.252, 3.034], [1.932, 9.563, 0.984], [-0.0, 5.503, 5.07], [-0.0, 6.84, 7.098], [1.94, 8.251, 7.1], [1.941, 9.585, 5.066], [0.0, 5.505, 9.128], [0.0, 6.835, 11.158], [1.94, 8.246, 11.168], [1.94, 9.582, 9.136], [-0.001, 5.511, 13.193], [-0.004, 6.853, 15.218], [1.939, 8.274, 15.255], [1.94, 9.581, 13.201], [3.876, 0.004, 1.011], [3.879, 1.353, 3.033], [5.822, 2.766, 3.033], [5.828, 4.109, 1.006], [3.88, 0.025, 5.069], [3.879, 1.352, 7.103], [5.819, 2.761, 7.104], [5.818, 4.093, 5.07], [3.879, 0.02, 9.136], [3.878, 1.357, 11.165], [5.819, 2.766, 11.171], [5.819, 4.096, 9.136], [3.882, 0.02, 13.193], [3.883, 1.327, 15.242], [5.819, 2.762, 15.253], [5.819, 4.092, 13.211], [3.874, 5.507, 1.007], [3.878, 6.84, 3.038], [5.822, 8.252, 3.031], [5.827, 9.57, 0.985], [3.88, 5.506, 5.069], [3.879, 6.84, 7.1], [5.819, 8.25, 7.097], [5.818, 9.584, 5.064], [3.879, 5.505, 9.129], [3.879, 6.834, 11.161], [5.819, 8.243, 11.157], [5.819, 9.582, 9.13], [3.88, 5.51, 13.198], [3.883, 6.854, 15.223], [5.819, 8.285, 15.237], [5.819, 9.58, 13.182], [0.004, -0.014, 17.239], [7.755, 1.364, 19.154], [1.942, 2.693, 19.176], [1.941, 4.075, 17.232], [0.004, 10.97, 21.072], [0.024, 1.348, 23.0], [1.918, 2.726, 22.981], [1.955, 4.09, 21.07], [7.735, 5.48, 17.222], [0.023, 6.891, 19.134], [1.942, 8.235, 19.143], [1.942, 9.621, 17.237], [0.007, 5.494, 21.064], [7.755, 6.904, 23.003], [1.919, 8.261, 23.004], [1.931, 9.603, 21.064], [3.875, 10.963, 17.225], [3.883, 1.356, 19.146], [5.817, 2.716, 19.145], [5.818, 4.084, 17.236], [3.876, 10.94, 21.047], [3.853, 1.34, 23.0], [5.841, 2.75, 22.998], [5.802, 4.119, 21.036], [3.902, 5.482, 17.229], [3.856, 6.868, 19.164], [5.816, 8.241, 19.15], [5.816, 9.641, 17.208], [3.871, 5.462, 21.045], [3.882, 6.883, 22.975], [5.84, 8.268, 23.003], [5.828, 9.631, 21.093], [0.008, 0.003, 24.943], [7.755, 1.357, 26.881], [1.939, 2.691, 26.907], [1.932, 4.066, 24.951], [0.006, 10.971, 28.806], [0.027, 1.376, 30.712], [1.918, 2.747, 30.725], [1.956, 4.09, 28.802], [7.74, 5.514, 24.949], [0.024, 6.893, 26.885], [1.939, 8.24, 26.876], [1.936, 9.601, 24.948], [0.007, 5.484, 28.805], [7.759, 6.894, 30.741], [1.919, 8.238, 30.712], [1.932, 9.607, 28.796], [3.873, 10.949, 24.962], [3.883, 1.349, 26.878], [5.82, 2.716, 26.874], [5.827, 4.095, 24.97], [3.874, 10.943, 28.789], [3.85, 1.366, 30.723], [5.84, 2.747, 30.711], [5.801, 4.12, 28.762], [3.898, 5.485, 24.969], [3.855, 6.871, 26.906], [5.819, 8.249, 26.889], [5.823, 9.627, 24.926], [3.871, 5.458, 28.781], [3.879, 6.873, 30.713], [5.84, 8.237, 30.725], [5.827, 9.634, 28.839]]}, "run_times": ["r²SCAN+rVV10 relaxation of a strained layer in VASP, 2 runs (4 to 32 atoms): 198 to 1,126 s each on 16 vCPUs (AMD EPYC).", "r²SCAN and HSE06 levels of a strained layer in VASP, 2 runs (4 to 32 atoms): 234 to 722 s each on 16 vCPUs (AMD EPYC, Intel Xeon).", "r²SCAN levels of a strained layer, without and with spin–orbit coupling, in VASP, 2 runs (4 to 32 atoms): 76 to 534 s each on 16 vCPUs (AMD EPYC, Intel Xeon).", "r²SCAN relaxation of the superlattice in VASP (128 atoms): 789 s on 60 vCPUs (AMD EPYC)."]}